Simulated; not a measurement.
{"formula": "Ra2YRuO6", "space_group": "Fm-3m", "property": "electric field gradients and quadrupole couplings", "method": {"name": "r²SCAN", "program": "dft", "known_error": "In our tests on 74 crystals, none a known magnet or with a U, 83 quadrupole couplings lay typically 10% from the measured ones, but small ones can be far off, and in four salts with nearly degenerate d orbitals Fe's Mössbauer splittings were mostly 1.6 to 3 times too large."}, "notes": ["The gradients are for atoms at rest. Vzz is the tensor's principal value of largest size. A coupling is the size of eQVzz/h, for the isotope's tabulated quadrupole moment Q (Stone, IAEA, INDC(NDS)-0833, 2021).", "We haven't compared a gradient at Ra with measurement, so the known error doesn't cover it.", "The gradients are those of the magnetic state, whose order, uneven filling of the orbitals or slight distortion can give a site a gradient or an asymmetry that the structure's symmetry forbids. Where it makes a site's atoms differ, the largest is given. An NQR line leaves out the hyperfine field of that order, which would split it.", "The values leave out spin–orbit coupling.", "The remaining notes are on the crystal's structure and ground state.", "Nearly all the compounds of Ra from which the hull is built are copies of like elements' compounds, so a missing competing phase is likelier than usual.", "The magnetic orders were compared without spin–orbit coupling, which is strong on Ru, and can change which is lowest.", "r²SCAN can choose the wrong magnetic order, or give one to a crystal that really has none."], "caution": "The crystal's structure or ground state is in some doubt; see the notes after the results.", "structure": {"cell": {"a": 8.439}, "sites": [["Ra", "8c", 0.25, 0.25, 0.25], ["Y", "4a", 0, 0, 0], ["Ru", "4b", 0.5, 0.5, 0.5], ["O", "24e", 0.2664, 0, 0]], "relaxed_in": "r²SCAN", "starting_structure": "a guess, made by putting other elements into another crystal's structure, with its cell estimated from like compounds, by learned potentials and a fit to DFT's volumes"}, "values": {"sites": {"Ra": {"Vzz_1e21_V_per_m2": 0.58, "asymmetry": 0.0}, "Y": {"Vzz_1e21_V_per_m2": -0.014, "asymmetry": 0.0}, "Ru": {"Vzz_1e21_V_per_m2": 0.031, "asymmetry": 0.0, "isotope": "101Ru", "quadrupole_coupling_size_MHz": 0.35, "highest_NQR_line_MHz": 0.105}, "O": {"Vzz_1e21_V_per_m2": 5.86, "asymmetry": 0.03, "Vzz_axis": "along ⟨100⟩ (towards a neighbouring Ru)", "isotope": "17O", "quadrupole_coupling_size_MHz": 3.63, "highest_NQR_line_MHz": 1.09}}}, "ground_state": {"method": "r²SCAN", "program": "dft", "energy_above_hull_meV_per_atom": 0, "magnetic_order": "antiferromagnetic"}, "notes_on_the_results": {"notes": ["Among the atoms of O, Vzz lies along 3 different directions.", "By Löwdin's projections, O's p orbital along the axis of Vzz holds 1.55 electrons, and the two across it 1.70 each on average. These counts move charge from anions to cations, so they compare only between sites with like neighbours, and to about 0.03 electron. In our tests an imbalance of under 0.2 electron followed the gradient poorly.", "The remaining notes are on the crystal's structure and ground state.", "Without a U, the gap in r²SCAN of a compound with moments on an open d shell can be several times too narrow."]}, "run_times": {"this_property": ["r²SCAN single point with electric field gradients (20 atoms, 150 k-points, spin-polarised): 27 s on 16 vCPUs (Intel Xeon).", "r²SCAN single point (20 atoms, 150 k-points, spin-polarised): 33 s on 16 vCPUs (Intel Xeon).", "Together these used 16 vCPU-minutes."]}}